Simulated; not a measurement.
{"formula": "Er4OsBr4", "space_group": "C2/c", "property": "effective masses", "method": {"name": "r²SCAN+rVV10 without spin–orbit coupling or phonons, as the bare bands' conductivity masses, averaged over each edge's carriers at 300 K", "program": "Our DFT code and BoltzTraP2 26.3.1", "known_error": "We have no test on the edges of a gap that may lie between d levels, whose masses depend strongly on the functional."}, "notes": ["A carrier's mass is the harmonic mean over directions.", "The distance to the next band is the least at one k-point, among the states within 0.1 eV of the edge.", "Spin–orbit coupling on its heavy atoms can change the masses markedly.", "Real 4f levels, which are left out, can lie within the gap, and then take the place of a band edge.", "Values are capped at 50 mₑ. A heavier mass is only rough, and the interpolation's noise can make it far too light.", "Coordinates of k are in the reciprocal axes of the conventional cell.", "The remaining notes are on the crystal's structure and ground state.", "Er is calculated as trivalent, with its 4f electrons held in the core, so their moment and levels are left out. Its PAW file is pslibrary's, regenerated with an added f projector that was set by agreement with VASP.", "With spin–orbit coupling a gap in r²SCAN+rVV10 is usually too narrow, so it needn't be nearer the real one than the gap without.", "The ground state's values with spin–orbit coupling are our DFT code's without it, plus the changes that VASP finds in r²SCAN, since our DFT code can't add it with our PAW files that hold 4f electrons in the core."], "caution": "Some of these results are doubtful; see the notes after them.", "values": {"electron_mass_mₑ": 2.8, "electron_masses_by_direction_mₑ": {"at 5° from the normal to the ab plane": 2.1, "along b": 3.2, "at 5° from a": 3.6}, "electron_density_of_states_mass_mₑ": 7.3, "effective_density_of_conduction_states_at_300_K_per_cm3": 5e+20, "conduction_bottom_at": "near k = (0.05, 0.57, 0.42)", "distance_to_the_next_conduction_band_eV": 0.0, "hole_mass_mₑ": 1.8, "hole_masses_by_direction_mₑ": {"along c": 0.6, "along a": "over 50", "along b": "over 50"}, "hole_density_of_states_mass_mₑ": 6.1, "effective_density_of_valence_states_at_300_K_per_cm3": 3.8e+20, "valence_top_at": "zone-boundary point k = (1, 0, 0)", "distance_to_the_next_valence_band_eV": 0.01}, "structure": {"cell": {"a": 12.355, "b": 12.25, "c": 6.475, "beta": 90.95}, "sites": [["Er", "8f", 0.0762, 0.1753, 0.49], ["Er", "8f", 0.1743, 0.0761, 0.0102], ["Os", "4e", 0, 0.9942, 0.25], ["Br", "8f", 0.1184, 0.3045, 0.0938], ["Br", "8f", 0.1926, 0.3884, 0.5956]], "relaxed_in": "r²SCAN+rVV10", "starting_structure": "a calculated one from the Materials Project"}, "ground_state": {"method": "r²SCAN+rVV10", "program": "our DFT code", "energy_above_hull_meV_per_atom": 0, "magnetic_order_without_4f_moments": "none"}, "notes_on_the_results": {"notes": ["The conduction band comes within 0.02 eV of its bottom at a point near k = (0.44, 0, 0.02) too.", "Holes, whose edge lies at the zone-boundary point k = (1, 0, 0): 0.60 mₑ along c, 63 along a and 68 along b, with a harmonic mean of 1.77. Their density-of-states mass, with all bands and valleys, is 6.13 mₑ. At the edge's own wavevector, the next band lies 0.02 eV lower. Among the states within 0.1 eV of the edge, that vertical distance falls to about 0.01 eV.", "HSE06 puts a band edge in another valley, so the masses may differ from these.", "The remaining notes are on the crystal's structure and ground state.", "The ground state's band edges weren't searched for again with spin–orbit coupling, so its gap with that may be too wide.", "At its size, the gap in r²SCAN+rVV10 is typically 20 to 40% too narrow, by our tests, and can be under half the real one."]}, "run_times": {"this_property": ["Our DFT code, r²SCAN+rVV10 single point with band energies, 7 runs (18 atoms, 48 k-points): from 8 s (bands at 15 k-points) to 83 s (bands at 320 k-points) on 16 vCPUs, summing to 4.6 min.", "BoltzTraP2, band interpolation and Boltzmann transport (18 atoms, 10 bands, 545 irreducible k-points): 17 s on 4 vCPUs (Intel Xeon).", "Together these used 74 vCPU-minutes."]}}